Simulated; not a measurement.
{"formula": "Pd7SnBi2As2", "space_group": "I4/mmm", "property": "Bader charges", "method": {"name": "r²SCAN, with Bader's analysis of the density", "program": "our DFT code", "known_error": "In our tests on over 100 crystals, our DFT code's and VASP's mean charges of an element differed by 0.01 e in the median, and by about 0.3 e at most, in perchlorates, where our DFT code's match a calculation with all the electrons."}, "notes": ["Sites are numbered by element in the order of the structure's list, and are given only where an element's atoms differ by 0.05 e or more.", "A Bader charge is not an oxidation state: in a salt it's usually smaller, and in an alloy it also counts how the atoms share the space.", "Our own script averages the atoms' charges, and gives any maximum of the density on a bond between two like atoms of a non-metal or metalloid to those atoms.", "Electrons between the atoms, as in an electride, count as an atom's unless the density has a maximum there.", "The values leave out spin–orbit coupling."], "caution": "The crystal's structure or ground state is in some doubt; see the notes after the results.", "structure": {"cell": {"a": 3.962, "c": 30.426}, "sites": [["Pd", "2a", 0, 0, 0], ["Pd", "4e", 0, 0, 0.1956], ["Pd", "8g", 0, 0.5, 0.0679], ["Sn", "2b", 0, 0, 0.5], ["Bi", "4e", 0, 0, 0.2877], ["As", "4e", 0, 0, 0.1157]], "relaxed_in": "r²SCAN", "starting_structure": "a calculated one from the Alexandria database"}, "values": {"mean_charges_e": {"Pd": -0.28, "Sn": 0.83, "Bi": 0.45, "As": 0.12}, "charges_of_unlike_sites_e": {"Pd1": -0.36, "Pd2": -0.42, "Pd3": -0.19}, "mean_basin_volumes_Å3": {"Pd": 18.3, "Sn": 15.8, "Bi": 26.4, "As": 21.0}}, "ground_state": {"method": "r²SCAN", "program": "our DFT code", "energy_above_hull_meV_per_atom": 34, "magnetic_order": "none"}, "notes_on_the_results": {"notes": ["The remaining notes are on the crystal's structure and ground state.", "The crystal's relaxation moved far from the starting structure.", "The crystal's relaxation began in space group C2/m with 12 atoms in the primitive cell, and ended within 0.03 Å of the higher symmetry of space group I4/mmm."]}, "run_times": {"this_property": ["Our DFT code, r²SCAN single point with Bader charges (12 atoms, 405 k-points): 37 s on 16 vCPUs (Intel Xeon)."]}}